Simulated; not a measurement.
{"formula": "Mn3GeC", "space_group": "Pm-3m", "property": "electric field gradients and quadrupole couplings", "method": {"name": "r²SCAN", "program": "dft", "known_error": "In our tests on 74 crystals, none a known magnet or with a U, 83 quadrupole couplings lay typically 10% from the measured ones, but small ones can be far off, and in four salts with nearly degenerate d orbitals Fe's Mössbauer splittings were mostly 1.6 to 3 times too large."}, "notes": ["The gradients are for atoms at rest. Vzz is the tensor's principal value of largest size. A coupling is the size of eQVzz/h, for the isotope's tabulated quadrupole moment Q (Stone, IAEA, INDC(NDS)-0833, 2021).", "The gradients are those of the magnetic state, whose order, uneven filling of the orbitals or slight distortion can give a site a gradient or an asymmetry that the structure's symmetry forbids. Where it makes a site's atoms differ, the largest is given. An NQR line leaves out the hyperfine field of that order, which would split it.", "The remaining notes are on the crystal's structure and ground state.", "A real form can lie above another if it is made at high pressure or temperature. DFT can also misrank two forms, as r²SCAN puts rutile above anatase, and hcp Co above bcc.", "r²SCAN can give a metal moments that are too large, or that the real one lacks, and can choose the wrong order."], "caution": "Some of these results are doubtful; see the notes after them.", "structure": {"cell": {"a": 3.998}, "sites": [["Mn", "3c", 0, 0.5, 0.5], ["Ge", "1a", 0, 0, 0], ["C", "1b", 0.5, 0.5, 0.5]], "relaxed_in": "r²SCAN", "starting_structure": "a calculated one from the Materials Project"}, "values": {"sites": {"Mn": {"Vzz_1e21_V_per_m2": -12.2, "asymmetry": 0.13, "Vzz_axis": "along ⟨100⟩ (towards a neighbouring C)", "isotope": "55Mn", "quadrupole_coupling_size_MHz": 97.3, "highest_NQR_line_MHz": 29.1}, "Ge": {"Vzz_1e21_V_per_m2": 3.38, "asymmetry": 0.0, "isotope": "73Ge", "quadrupole_coupling_size_MHz": 16.0, "highest_NQR_line_MHz": 2.67}, "C": {"Vzz_1e21_V_per_m2": 0.11, "asymmetry": 0.0}}}, "ground_state": {"method": "r²SCAN", "program": "dft", "energy_above_hull_meV_per_atom": 53, "magnetic_order": "antiferromagnetic"}, "notes_on_the_results": {"notes": ["Among the atoms of Mn, Vzz lies along 3 different directions.", "By Löwdin's projections, Mn's d orbitals hold 5.64 electrons, and dxy + dx²−y² − (dxz + dyz)/2 − dz² is −0.07, with z along the axis of Vzz. These counts move charge from anions to cations, so they compare only between sites with like neighbours, and to about 0.03 electron. A positive imbalance makes Vzz more positive, but uneven p orbitals, which aren't counted, often outweigh it.", "At Ge and C, a coarser mesh of k-points may change the gradient by up to a quarter, or by 0.04 × 10²¹ V/m² where it is small.", "The remaining notes are on the crystal's structure and ground state.", "The crystal lies 53 meV per atom above another structure of this formula, one built by analogy with a form of V₃GeC, in space group Cmcm.", "In its magnetic order, a distortion strains the crystal by up to 2.9%, which is averaged out in the structure that is given."]}, "run_times": {"this_property": ["r²SCAN single point with electric field gradients, 2 runs (10 atoms, spin-polarised): 52 s (12×12×12 k-mesh) and 85 s (15×15×15 k-mesh) on 16 vCPUs (AMD EPYC).", "r²SCAN single point (10 atoms, 9×9×9 k-mesh, spin-polarised): 25 s on 16 vCPUs (AMD EPYC).", "Together these used 43 vCPU-minutes."]}}